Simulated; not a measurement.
{"series": "On NiF₂(110), one Ni atom takes one H after another", "what_changes": "their number", "about": "These values are gathered from the members' own records, and the series may have further members that aren't given here. A pair of members is compared in the methods that have both. The methods disagree on it if two put it in opposite orders, each by more than any stated margin, and it's otherwise too close to tell if one is within that margin. Signs are counted likewise. A percentage is null where the mean size is within the margin. Agreement between methods doesn't show that they're right.", "quantities": [{"quantity": "the energy to take up the last ligand from its acid, in eV", "methods_and_checks": ["A model of a step in thermal atomic layer etching. Materials and reagents are varied systematically, so this pair needn't be a known or workable etch. Each value is the energy of its equation's right side less the left, so a large positive one is a very unfavourable step. What isn't in square brackets is a gas. Each gas is the one written molecule, though some would condense or form dimers, as those of Al and Ga do strongly. Plane-wave PAW DFT, with no zero-point terms. Learned potentials proposed the structures, r²SCAN+rVV10 converged them, and any other method is a single point on those. RPBE has no dispersion term, so can put a state that dispersion binds, as it does a large adsorbed molecule, far too high. This sort missed our check against the temperatures at which chlorosilanes and TiCl₄ begin to etch fluoride powders, which tests only an order. Over 17 cases, the energy of an atom's whole removal from one flat face in r²SCAN+rVV10 put 28 of 38 like pairs (74%) in the measured order, where the mark was 75% and chance gives 50%. Those cases rest on seven slabs, and no other ligand or sort of surface was tested. With two or more ligands on the atom, one search alone can miss a far lower form. "], "members": [{"member": "1", "note": "[surface] + H₂ → [Ni with 1 H] + HF. With 1 H, 1 H lies under the surface, and no way there was calculated. So that state's energy isn't that of binding on top. HSE06-D3(BJ) and rev-vdW-DF2 are less sure here. Its own record lists a doubt.", "r²SCAN+rVV10": 1.13, "HSE06-D3(BJ)": 1.01, "rev-vdW-DF2": 0.54, "RPBE": 0.43, "ωB97M-V": 1.21}, {"member": "2", "note": "[Ni with 1 H] + H₂ → [Ni with 2 H] + HF. With 1 H, 1 H lies under the surface, and no way there was calculated. So that state's energy isn't that of binding on top. With 2 H, 1 H lies under the surface, and no way there was calculated. So that state's energy isn't that of binding on top. HSE06-D3(BJ) and rev-vdW-DF2 are less sure here.", "r²SCAN+rVV10": 1.36, "HSE06-D3(BJ)": 1.1, "rev-vdW-DF2": 0.81, "RPBE": 0.5, "ωB97M-V": 1.34}], "agreement": {"margin": 0.03, "all methods but RPBE": {"on_each_member's_sign": {"agree": 2, "disagree": 0}, "on_each_pair's_order": {"agree": 1, "disagree": 0}}, "all methods": {"on_each_member's_sign": {"agree": 2, "disagree": 0}, "on_each_pair's_order": {"agree": 1, "disagree": 0}}, "HSE06-D3(BJ) against r²SCAN+rVV10": {"on_each_member's_sign": {"agree": 2, "disagree": 0}, "on_each_pair's_order": {"agree": 1, "disagree": 0}, "mean_difference": -0.19, "mean_absolute_difference_as_percent_of_the_mean_size": 15.3, "mean_absolute_difference_in_changes_between_members_as_percent_of_their_mean_size": 60.9}, "rev-vdW-DF2 against r²SCAN+rVV10": {"on_each_member's_sign": {"agree": 2, "disagree": 0}, "on_each_pair's_order": {"agree": 1, "disagree": 0}, "mean_difference": -0.57, "mean_absolute_difference_as_percent_of_the_mean_size": 45.8, "mean_absolute_difference_in_changes_between_members_as_percent_of_their_mean_size": 17.4}, "ωB97M-V against r²SCAN+rVV10": {"on_each_member's_sign": {"agree": 2, "disagree": 0}, "on_each_pair's_order": {"agree": 1, "disagree": 0}, "mean_difference": 0.03, "mean_absolute_difference_as_percent_of_the_mean_size": 4.0, "mean_absolute_difference_in_changes_between_members_as_percent_of_their_mean_size": 43.5}, "RPBE against r²SCAN+rVV10": {"on_each_member's_sign": {"agree": 2, "disagree": 0}, "on_each_pair's_order": {"agree": 1, "disagree": 0}, "mean_difference": -0.78, "mean_absolute_difference_as_percent_of_the_mean_size": 62.7, "mean_absolute_difference_in_changes_between_members_as_percent_of_their_mean_size": 69.6}}}, {"quantity": "the energy for the atom to leave with its ligands, in eV", "methods_and_checks": ["A model of a step in thermal atomic layer etching. Materials and reagents are varied systematically, so this pair needn't be a known or workable etch. Each value is the energy of its equation's right side less the left, so a large positive one is a very unfavourable step. What isn't in square brackets is a gas. Each gas is the one written molecule, though some would condense or form dimers, as those of Al and Ga do strongly. Plane-wave PAW DFT, with no zero-point terms. Learned potentials proposed the structures, r²SCAN+rVV10 converged them, and any other method is a single point on those. RPBE has no dispersion term, so can put a state that dispersion binds, as it does a large adsorbed molecule, far too high. This sort missed our check against the temperatures at which chlorosilanes and TiCl₄ begin to etch fluoride powders, which tests only an order. Over 17 cases, the energy of an atom's whole removal from one flat face in r²SCAN+rVV10 put 28 of 38 like pairs (74%) in the measured order, where the mark was 75% and chance gives 50%. Those cases rest on seven slabs, and no other ligand or sort of surface was tested. With two or more ligands on the atom, one search alone can miss a far lower form. "], "members": [{"member": "1", "note": "[Ni with 1 H] → [vacancy] + NiHF. With 1 H, 1 H lies under the surface, and no way there was calculated. So that state's energy isn't that of binding on top. In r²SCAN+rVV10 the vacancy can heal by 0.9 eV. HSE06-D3(BJ) and rev-vdW-DF2 are less sure here. Its own record lists a doubt.", "r²SCAN+rVV10": 5.38, "HSE06-D3(BJ)": 4.86, "rev-vdW-DF2": 4.55, "RPBE": 3.19, "ωB97M-V": 5.12}, {"member": "2", "note": "[Ni with 2 H] → [vacancy] + NiH₂. With 2 H, 1 H lies under the surface, and no way there was calculated. So that state's energy isn't that of binding on top. In r²SCAN+rVV10 another spin of NiH₂ lies within 0.3 eV, which the other methods didn't calculate and may prefer. In r²SCAN+rVV10 the vacancy can heal by 0.9 eV. HSE06-D3(BJ) and rev-vdW-DF2 are less sure here.", "r²SCAN+rVV10": 4.96, "HSE06-D3(BJ)": 4.61, "rev-vdW-DF2": 4.53, "RPBE": 3.44, "ωB97M-V": 4.68}], "agreement": {"margin": 0.03, "all methods but RPBE": {"on_each_member's_sign": {"agree": 2, "disagree": 0}, "on_each_pair's_order": {"agree": 0, "disagree": 0, "too_close_to_tell": 1}}, "all methods": {"on_each_member's_sign": {"agree": 2, "disagree": 0}, "on_each_pair's_order": {"agree": 0, "disagree": 1}}, "HSE06-D3(BJ) against r²SCAN+rVV10": {"on_each_member's_sign": {"agree": 2, "disagree": 0}, "on_each_pair's_order": {"agree": 1, "disagree": 0}, "mean_difference": -0.435, "mean_absolute_difference_as_percent_of_the_mean_size": 8.4, "mean_absolute_difference_in_changes_between_members_as_percent_of_their_mean_size": 40.5}, "rev-vdW-DF2 against r²SCAN+rVV10": {"on_each_member's_sign": {"agree": 2, "disagree": 0}, "on_each_pair's_order": {"agree": 0, "disagree": 0, "too_close_to_tell": 1}, "mean_difference": -0.63, "mean_absolute_difference_as_percent_of_the_mean_size": 12.2, "mean_absolute_difference_in_changes_between_members_as_percent_of_their_mean_size": 95.2}, "ωB97M-V against r²SCAN+rVV10": {"on_each_member's_sign": {"agree": 2, "disagree": 0}, "on_each_pair's_order": {"agree": 1, "disagree": 0}, "mean_difference": -0.27, "mean_absolute_difference_as_percent_of_the_mean_size": 5.2, "mean_absolute_difference_in_changes_between_members_as_percent_of_their_mean_size": 4.8}, "RPBE against r²SCAN+rVV10": {"on_each_member's_sign": {"agree": 2, "disagree": 0}, "on_each_pair's_order": {"agree": 0, "disagree": 1}, "mean_difference": -1.85, "mean_absolute_difference_as_percent_of_the_mean_size": 35.9, "mean_absolute_difference_in_changes_between_members_as_percent_of_their_mean_size": 159.5}}}, {"quantity": "the energy of the whole removal from this site, in eV", "methods_and_checks": ["A model of a step in thermal atomic layer etching. Materials and reagents are varied systematically, so this pair needn't be a known or workable etch. Each value is the energy of its equation's right side less the left, so a large positive one is a very unfavourable step. What isn't in square brackets is a gas. Each gas is the one written molecule, though some would condense or form dimers, as those of Al and Ga do strongly. Plane-wave PAW DFT, with no zero-point terms. Learned potentials proposed the structures, r²SCAN+rVV10 converged them, and any other method is a single point on those. RPBE has no dispersion term, so can put a state that dispersion binds, as it does a large adsorbed molecule, far too high. This sort missed our check against the temperatures at which chlorosilanes and TiCl₄ begin to etch fluoride powders, which tests only an order. Over 17 cases, the energy of an atom's whole removal from one flat face in r²SCAN+rVV10 put 28 of 38 like pairs (74%) in the measured order, where the mark was 75% and chance gives 50%. Those cases rest on seven slabs, and no other ligand or sort of surface was tested. With two or more ligands on the atom, one search alone can miss a far lower form. "], "members": [{"member": "1", "note": "[surface] + H₂ → [vacancy] + NiHF + HF. In r²SCAN+rVV10 the vacancy can heal by 0.9 eV. HSE06-D3(BJ) and rev-vdW-DF2 are less sure here. Its own record lists a doubt.", "r²SCAN+rVV10": 6.51, "HSE06-D3(BJ)": 5.87, "rev-vdW-DF2": 5.09, "RPBE": 3.61, "ωB97M-V": 6.32}, {"member": "2", "note": "[surface] + 2 H₂ → [vacancy] + NiH₂ + 2 HF. In r²SCAN+rVV10 another spin of NiH₂ lies within 0.3 eV, which the other methods didn't calculate and may prefer. In r²SCAN+rVV10 the vacancy can heal by 0.9 eV. HSE06-D3(BJ) and rev-vdW-DF2 are less sure here.", "r²SCAN+rVV10": 7.45, "HSE06-D3(BJ)": 6.72, "rev-vdW-DF2": 5.88, "RPBE": 4.37, "ωB97M-V": 7.22}], "agreement": {"margin": 0.03, "all methods but RPBE": {"on_each_member's_sign": {"agree": 2, "disagree": 0}, "on_each_pair's_order": {"agree": 1, "disagree": 0}}, "all methods": {"on_each_member's_sign": {"agree": 2, "disagree": 0}, "on_each_pair's_order": {"agree": 1, "disagree": 0}}, "HSE06-D3(BJ) against r²SCAN+rVV10": {"on_each_member's_sign": {"agree": 2, "disagree": 0}, "on_each_pair's_order": {"agree": 1, "disagree": 0}, "mean_difference": -0.685, "mean_absolute_difference_as_percent_of_the_mean_size": 9.8, "mean_absolute_difference_in_changes_between_members_as_percent_of_their_mean_size": 9.6}, "rev-vdW-DF2 against r²SCAN+rVV10": {"on_each_member's_sign": {"agree": 2, "disagree": 0}, "on_each_pair's_order": {"agree": 1, "disagree": 0}, "mean_difference": -1.5, "mean_absolute_difference_as_percent_of_the_mean_size": 21.4, "mean_absolute_difference_in_changes_between_members_as_percent_of_their_mean_size": 16.0}, "ωB97M-V against r²SCAN+rVV10": {"on_each_member's_sign": {"agree": 2, "disagree": 0}, "on_each_pair's_order": {"agree": 1, "disagree": 0}, "mean_difference": -0.21, "mean_absolute_difference_as_percent_of_the_mean_size": 3.0, "mean_absolute_difference_in_changes_between_members_as_percent_of_their_mean_size": 4.3}, "RPBE against r²SCAN+rVV10": {"on_each_member's_sign": {"agree": 2, "disagree": 0}, "on_each_pair's_order": {"agree": 1, "disagree": 0}, "mean_difference": -2.99, "mean_absolute_difference_as_percent_of_the_mean_size": 42.8, "mean_absolute_difference_in_changes_between_members_as_percent_of_their_mean_size": 19.1}}}, {"quantity": "the energy of the whole removal from the bulk crystal, in eV", "methods_and_checks": ["A model of a step in thermal atomic layer etching. Materials and reagents are varied systematically, so this pair needn't be a known or workable etch. Each value is the energy of its equation's right side less the left, so a large positive one is a very unfavourable step. What isn't in square brackets is a gas. Each gas is the one written molecule, though some would condense or form dimers, as those of Al and Ga do strongly. Plane-wave PAW DFT, with no zero-point terms. Learned potentials proposed the structures, r²SCAN+rVV10 converged them, and any other method is a single point on those. RPBE has no dispersion term, so can put a state that dispersion binds, as it does a large adsorbed molecule, far too high. This sort missed our check against the temperatures at which chlorosilanes and TiCl₄ begin to etch fluoride powders, which tests only an order. Over 17 cases, the energy of an atom's whole removal from one flat face in r²SCAN+rVV10 put 28 of 38 like pairs (74%) in the measured order, where the mark was 75% and chance gives 50%. Those cases rest on seven slabs, and no other ligand or sort of surface was tested. With two or more ligands on the atom, one search alone can miss a far lower form. "], "members": [{"member": "1", "note": "[Ni's share of the crystal] + H₂ → NiHF + HF. Its own record lists a doubt.", "r²SCAN+rVV10": 4.54, "HSE06-D3(BJ)": 4.05, "rev-vdW-DF2": 3.57, "RPBE": 2.52, "ωB97M-V": 4.33}, {"member": "2", "note": "[Ni's share of the crystal] + 2 H₂ → NiH₂ + 2 HF. In r²SCAN+rVV10 another spin of NiH₂ lies within 0.3 eV, which the other methods didn't calculate and may prefer.", "r²SCAN+rVV10": 5.49, "HSE06-D3(BJ)": 4.9, "rev-vdW-DF2": 4.36, "RPBE": 3.28, "ωB97M-V": 5.23}], "agreement": {"margin": 0.03, "all methods but RPBE": {"on_each_member's_sign": {"agree": 2, "disagree": 0}, "on_each_pair's_order": {"agree": 1, "disagree": 0}}, "all methods": {"on_each_member's_sign": {"agree": 2, "disagree": 0}, "on_each_pair's_order": {"agree": 1, "disagree": 0}}, "HSE06-D3(BJ) against r²SCAN+rVV10": {"on_each_member's_sign": {"agree": 2, "disagree": 0}, "on_each_pair's_order": {"agree": 1, "disagree": 0}, "mean_difference": -0.54, "mean_absolute_difference_as_percent_of_the_mean_size": 10.8, "mean_absolute_difference_in_changes_between_members_as_percent_of_their_mean_size": 10.5}, "rev-vdW-DF2 against r²SCAN+rVV10": {"on_each_member's_sign": {"agree": 2, "disagree": 0}, "on_each_pair's_order": {"agree": 1, "disagree": 0}, "mean_difference": -1.05, "mean_absolute_difference_as_percent_of_the_mean_size": 20.9, "mean_absolute_difference_in_changes_between_members_as_percent_of_their_mean_size": 16.8}, "ωB97M-V against r²SCAN+rVV10": {"on_each_member's_sign": {"agree": 2, "disagree": 0}, "on_each_pair's_order": {"agree": 1, "disagree": 0}, "mean_difference": -0.235, "mean_absolute_difference_as_percent_of_the_mean_size": 4.7, "mean_absolute_difference_in_changes_between_members_as_percent_of_their_mean_size": 5.3}, "RPBE against r²SCAN+rVV10": {"on_each_member's_sign": {"agree": 2, "disagree": 0}, "on_each_pair's_order": {"agree": 1, "disagree": 0}, "mean_difference": -2.12, "mean_absolute_difference_as_percent_of_the_mean_size": 42.2, "mean_absolute_difference_in_changes_between_members_as_percent_of_their_mean_size": 20.0}}}, {"quantity": "the energy to take up the last ligand from another reagent, in eV", "methods_and_checks": ["A model of a step in thermal atomic layer etching. Materials and reagents are varied systematically, so this pair needn't be a known or workable etch. Each value is the energy of its equation's right side less the left, so a large positive one is a very unfavourable step. What isn't in square brackets is a gas. Each gas is the one written molecule, though some would condense or form dimers, as those of Al and Ga do strongly. Plane-wave PAW DFT, with no zero-point terms. Learned potentials proposed the structures, r²SCAN+rVV10 converged them, and any other method is a single point on those. RPBE has no dispersion term, so can put a state that dispersion binds, as it does a large adsorbed molecule, far too high. This sort missed our check against the temperatures at which chlorosilanes and TiCl₄ begin to etch fluoride powders, which tests only an order. Over 17 cases, the energy of an atom's whole removal from one flat face in r²SCAN+rVV10 put 28 of 38 like pairs (74%) in the measured order, where the mark was 75% and chance gives 50%. Those cases rest on seven slabs, and no other ligand or sort of surface was tested. With two or more ligands on the atom, one search alone can miss a far lower form. "], "members": [{"member": "1", "note": "[surface] + SiH₄ → [Ni with 1 H] + SiH₃F. With 1 H, 1 H lies under the surface, and no way there was calculated. So that state's energy isn't that of binding on top. HSE06-D3(BJ) and rev-vdW-DF2 are less sure here. Its own record lists a doubt.", "r²SCAN+rVV10": -0.03, "HSE06-D3(BJ)": 0.01, "rev-vdW-DF2": -0.56, "RPBE": -0.55, "ωB97M-V": 0.11}, {"member": "2", "note": "[Ni with 1 H] + SiH₄ → [Ni with 2 H] + SiH₃F. With 1 H, 1 H lies under the surface, and no way there was calculated. So that state's energy isn't that of binding on top. With 2 H, 1 H lies under the surface, and no way there was calculated. So that state's energy isn't that of binding on top. HSE06-D3(BJ) and rev-vdW-DF2 are less sure here.", "r²SCAN+rVV10": 0.2, "HSE06-D3(BJ)": 0.11, "rev-vdW-DF2": -0.29, "RPBE": -0.48, "ωB97M-V": 0.23}], "agreement": {"margin": 0.03, "all methods but RPBE": {"on_each_member's_sign": {"agree": 0, "disagree": 2}, "on_each_pair's_order": {"agree": 1, "disagree": 0}}, "all methods": {"on_each_member's_sign": {"agree": 0, "disagree": 2}, "on_each_pair's_order": {"agree": 1, "disagree": 0}}, "HSE06-D3(BJ) against r²SCAN+rVV10": {"on_each_member's_sign": {"agree": 1, "disagree": 0, "too_close_to_tell": 1}, "on_each_pair's_order": {"agree": 1, "disagree": 0}, "mean_difference": -0.025, "mean_absolute_difference_as_percent_of_the_mean_size": 56.5, "mean_absolute_difference_in_changes_between_members_as_percent_of_their_mean_size": 56.5}, "rev-vdW-DF2 against r²SCAN+rVV10": {"on_each_member's_sign": {"agree": 0, "disagree": 1, "too_close_to_tell": 1}, "on_each_pair's_order": {"agree": 1, "disagree": 0}, "mean_difference": -0.51, "mean_absolute_difference_as_percent_of_the_mean_size": 443.5, "mean_absolute_difference_in_changes_between_members_as_percent_of_their_mean_size": 17.4}, "ωB97M-V against r²SCAN+rVV10": {"on_each_member's_sign": {"agree": 1, "disagree": 0, "too_close_to_tell": 1}, "on_each_pair's_order": {"agree": 1, "disagree": 0}, "mean_difference": 0.085, "mean_absolute_difference_as_percent_of_the_mean_size": 73.9, "mean_absolute_difference_in_changes_between_members_as_percent_of_their_mean_size": 47.8}, "RPBE against r²SCAN+rVV10": {"on_each_member's_sign": {"agree": 0, "disagree": 1, "too_close_to_tell": 1}, "on_each_pair's_order": {"agree": 1, "disagree": 0}, "mean_difference": -0.6, "mean_absolute_difference_as_percent_of_the_mean_size": 521.7, "mean_absolute_difference_in_changes_between_members_as_percent_of_their_mean_size": 69.6}}}, {"quantity": "the energy of the whole removal from this site by that reagent, in eV", "methods_and_checks": ["A model of a step in thermal atomic layer etching. Materials and reagents are varied systematically, so this pair needn't be a known or workable etch. Each value is the energy of its equation's right side less the left, so a large positive one is a very unfavourable step. What isn't in square brackets is a gas. Each gas is the one written molecule, though some would condense or form dimers, as those of Al and Ga do strongly. Plane-wave PAW DFT, with no zero-point terms. Learned potentials proposed the structures, r²SCAN+rVV10 converged them, and any other method is a single point on those. RPBE has no dispersion term, so can put a state that dispersion binds, as it does a large adsorbed molecule, far too high. This sort missed our check against the temperatures at which chlorosilanes and TiCl₄ begin to etch fluoride powders, which tests only an order. Over 17 cases, the energy of an atom's whole removal from one flat face in r²SCAN+rVV10 put 28 of 38 like pairs (74%) in the measured order, where the mark was 75% and chance gives 50%. Those cases rest on seven slabs, and no other ligand or sort of surface was tested. With two or more ligands on the atom, one search alone can miss a far lower form. "], "members": [{"member": "1", "note": "[surface] + SiH₄ → [vacancy] + NiHF + SiH₃F. In r²SCAN+rVV10 the vacancy can heal by 0.9 eV. HSE06-D3(BJ) and rev-vdW-DF2 are less sure here. Its own record lists a doubt.", "r²SCAN+rVV10": 5.35, "HSE06-D3(BJ)": 4.87, "rev-vdW-DF2": 3.99, "RPBE": 2.64, "ωB97M-V": 5.22}, {"member": "2", "note": "[surface] + 2 SiH₄ → [vacancy] + NiH₂ + 2 SiH₃F. In r²SCAN+rVV10 another spin of NiH₂ lies within 0.3 eV, which the other methods didn't calculate and may prefer. In r²SCAN+rVV10 the vacancy can heal by 0.9 eV. HSE06-D3(BJ) and rev-vdW-DF2 are less sure here.", "r²SCAN+rVV10": 5.14, "HSE06-D3(BJ)": 4.72, "rev-vdW-DF2": 3.68, "RPBE": 2.42, "ωB97M-V": 5.02}], "agreement": {"margin": 0.03, "all methods but RPBE": {"on_each_member's_sign": {"agree": 2, "disagree": 0}, "on_each_pair's_order": {"agree": 1, "disagree": 0}}, "all methods": {"on_each_member's_sign": {"agree": 2, "disagree": 0}, "on_each_pair's_order": {"agree": 1, "disagree": 0}}, "HSE06-D3(BJ) against r²SCAN+rVV10": {"on_each_member's_sign": {"agree": 2, "disagree": 0}, "on_each_pair's_order": {"agree": 1, "disagree": 0}, "mean_difference": -0.45, "mean_absolute_difference_as_percent_of_the_mean_size": 8.6, "mean_absolute_difference_in_changes_between_members_as_percent_of_their_mean_size": 28.6}, "rev-vdW-DF2 against r²SCAN+rVV10": {"on_each_member's_sign": {"agree": 2, "disagree": 0}, "on_each_pair's_order": {"agree": 1, "disagree": 0}, "mean_difference": -1.41, "mean_absolute_difference_as_percent_of_the_mean_size": 26.9, "mean_absolute_difference_in_changes_between_members_as_percent_of_their_mean_size": 47.6}, "ωB97M-V against r²SCAN+rVV10": {"on_each_member's_sign": {"agree": 2, "disagree": 0}, "on_each_pair's_order": {"agree": 1, "disagree": 0}, "mean_difference": -0.125, "mean_absolute_difference_as_percent_of_the_mean_size": 2.4, "mean_absolute_difference_in_changes_between_members_as_percent_of_their_mean_size": 4.8}, "RPBE against r²SCAN+rVV10": {"on_each_member's_sign": {"agree": 2, "disagree": 0}, "on_each_pair's_order": {"agree": 1, "disagree": 0}, "mean_difference": -2.71, "mean_absolute_difference_as_percent_of_the_mean_size": 51.8, "mean_absolute_difference_in_changes_between_members_as_percent_of_their_mean_size": 4.8}}}]}